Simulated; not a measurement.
{"formula": "Ni12IrZn3", "space_group": "P4/mmm", "property": "magnetic moments under pressure", "method": {"name": "r²SCAN, from cells of slightly less and more volume with the shape and atoms relaxed, at 0 K", "program": "dft", "known_error": "In our tests of r²SCAN on three strongly magnetic metals, the net moment's fall with pressure was within 12% of the measured one in two of them, but three times too small in YFe₂, and in 29 crystals whose d ln m/d ln V was 1 or more, another meta-GGA found no magnetic order in half, and typically differed by a factor of two in the rest."}, "notes": ["The values leave out spin–orbit coupling.", "The remaining notes are on the crystal's structure and ground state.", "The magnetic orders were compared without spin–orbit coupling, which is strong on Ir, and can change which is lowest.", "r²SCAN can give a metal moments that are too large, or that the real one lacks, and can choose the wrong order."], "values": {"log_moment_slope_with_log_volume": 1.16, "hydrostatic_bulk_modulus_GPa": 204}, "structure": {"cell": {"a": 3.563, "c": 14.061}, "sites": [["Ni", "1a", 0, 0, 0], ["Ni", "1b", 0, 0, 0.5], ["Ni", "2g", 0, 0, 0.2514], ["Ni", "4i", 0, 0.5, 0.1272], ["Ni", "4i", 0, 0.5, 0.376], ["Ir", "1c", 0.5, 0.5, 0], ["Zn", "1d", 0.5, 0.5, 0.5], ["Zn", "2h", 0.5, 0.5, 0.2537]], "relaxed_in": "r²SCAN", "starting_structure": "a calculated one from the Alexandria database"}, "ground_state": {"method": "r²SCAN", "program": "dft", "energy_above_hull_meV_per_atom": 15, "magnetic_order": "ferromagnetic"}, "notes_on_the_results": {"notes": ["With 2% less and more volume (steps of 0.02 in ln V), and the shape and atoms relaxed, in the same magnetic order, the pressure changes by +4.30 and −3.88 GPa, which is a bulk modulus of 204 GPa. Each 1% of volume changes a by 0.33% and c by 0.35%.", "The integral of the spin density's size, which is 0.54 μB per atom, changes by −2.23% when squeezed and by +2.42% when stretched, so d ln m/d ln V is 1.16. The net moment changes by −0.119 and +0.135 μB per formula unit."]}, "run_times": {"this_property": ["r²SCAN relaxation in a fixed cell, 7 runs (16 atoms, 484 k-points, spin-polarised): from 36 s (1 step) to 92 s (4 steps) on 16 vCPUs (Intel Xeon), summing to 7.0 min."]}}